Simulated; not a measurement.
{"formula": "Bi2ZnMnO6", "space_group": "P4mm", "property": "magnetocrystalline anisotropy and orbital moments", "method": {"name": "r²SCAN with spin–orbit coupling, in the projected form, by second variation", "program": "dft", "known_error": "Our tests hardly cover such a crystal, and so don't give its error. r²SCAN has no unique form for spins that can tilt. On 60 random magnets with small cells, in the DFT code but with older PAW data and coarser k-meshes, the spin–orbit part in its multicollinear form, which we trust less, differed from the projected form's by a median of 21%, and had the other sign for 6. In the projected form, second variation came within 10% of self-consistent runs for 56 of the 58 of those that had both."}, "notes": ["With so heavy an element, second variation can be a third off a self-consistent result.", "The anisotropy is for 0 K, and includes the dipolar energy. We haven't tested the orbital moments against measurements.", "An element's sites are numbered as they come in the structure.", "The remaining notes are on the crystal's structure and ground state.", "In our tests on oxides, the gap in r²SCAN with a U missed measured ones by 0.5 eV on average, and was about as often too wide as too narrow.", "r²SCAN+U can choose the wrong magnetic order, or give one to a crystal that really has none."], "caution": "Some of these results are doubtful; see the notes after them.", "values": {"anisotropy_constant_MJ_per_m3": 0.085, "anisotropy_energy_meV_per_magnetic_atom": 0.068, "easy_axis": "c", "direction_is_clear_of_the_known_error": null, "orbital_moments_μB": {"spins along c": {"Mn": -0.02, "O2": 0.0}, "spins along a": {"Mn": -0.016, "O2": 0.004}}}, "structure": {"cell": {"a": 5.282, "c": 4.593}, "sites": [["Bi", "2c", 0.5, 0, 0], ["Zn", "1a", 0, 0, 0.4549], ["Mn", "1b", 0.5, 0.5, 0.4043], ["O", "1a", 0, 0, 0.8652], ["O", "1b", 0.5, 0.5, 0.7887], ["O", "4d", 0.259, 0.259, 0.2981]], "relaxed_in": "r²SCAN+U (U = 1.7 eV on Mn)", "starting_structure": "a calculated one from the Alexandria database"}, "ground_state": {"method": "r²SCAN+U", "program": "dft", "energy_above_hull_meV_per_atom": 98, "magnetic_order": "antiferromagnetic"}, "notes_on_the_results": {"notes": ["In the calculated order, spins are parallel out to 4.59 Å, and opposed in all of the Mn–Mn pairs at 5.28 Å and in all at 7.00 Å. The real crystal's pattern can be another.", "These values may be far off, even in sign, since it is an insulator whose Mn has 3 of one spin's d orbitals, and none of the other's, over 80% full, but doesn't lie in an octahedron of anions.", "Spin–orbit coupling is added to the collinear state by second variation. In r²SCAN the spin moments within atomic spheres are Mn ±2.31, O2 ±0.06 μB. This calculation leaves out the U, so its moments and gap differ from the ground state's. Without spin–orbit coupling, and on a rough k-mesh, the gap is about 1.2 eV.", "The easy axis comes out as c. Spins at right angles to it, along a, cost 0.068 meV per magnetic atom more, so K = 0.085 MJ/m³, to within about 0.011 from the k-points and their smearing. In our tests on insulators semilocal functionals have missed by as much as this K, so which direction is easiest is in some doubt.", "In meV per magnetic atom, the energy along a less that along c is made of +0.051 from spin–orbit coupling in second variation and +0.017 from the dipolar fields between the atoms (without a sample's shape). Half the change in each element's spin–orbit energy is Bi +0.154, Zn −0.003, Mn −0.092, O +0.001. That splits what two elements cause together equally between them, and would add up to the first part if second order were exact.", "Orbital moments are means over a site's atoms, projected on orthogonalised (Löwdin) atomic orbitals, in second variation, and positive where parallel to the atom's spin.", "The dipolar part is summed over the spin density of the run without spin–orbit coupling. It leaves out each atom's field on itself, taking an atom to be all the points that lie nearest to it. With touching spheres as the atoms, it would be +0.015 meV per magnetic atom, in place of +0.017.", "In its projected form, r²SCAN sees the spin density only along the direction that is being tested, so a tilt of the spins away from that direction has no exchange field.", "The finest k-mesh has 360 points, with a smearing of 0.05 eV. The directions are compared by their free energies at that smearing. The PAW data and the cutoff, of 594 eV, are the defaults of the DFT code."]}, "run_times": {"this_property": ["r²SCAN single point (20 atoms, 45 k-points, spin-polarised): 20 s on 4 vCPUs (Intel Xeon).", "NumPy and SciPy, dipolar sum over the spin density: 10 s on 4 vCPUs (Intel Xeon).", "r²SCAN single point with force-theorem magnetic anisotropy, continued from the converged state (20 atoms, 45 k-points, 360-point k-mesh for the non-self-consistent bands, spin-polarised): 2.5 min on 4 vCPUs (Intel Xeon).", "Together these used 12 vCPU-minutes."]}}